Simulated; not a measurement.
{"formula": "La3Rh4Ga2Si2", "space_group": "Immm", "property": "electric field gradients and quadrupole couplings", "method": {"name": "r²SCAN", "program": "dft", "known_error": "In our tests on 74 crystals, none a known magnet or with a U, 83 quadrupole couplings lay typically 10% from the measured ones, but small ones can be far off, and in four salts with nearly degenerate d orbitals Fe's Mössbauer splittings were mostly 1.6 to 3 times too large."}, "notes": ["The gradients are for atoms at rest. Vzz is the tensor's principal value of largest size. A coupling is the size of eQVzz/h, for the isotope's tabulated quadrupole moment Q (Stone, IAEA, INDC(NDS)-0833, 2021). A site's number counts its element's sites in the structure's order.", "The gradients are those of the magnetic state, whose order, uneven filling of the orbitals or slight distortion can give a site a gradient or an asymmetry that the structure's symmetry forbids. Where it makes a site's atoms differ, the largest is given. An NQR line leaves out the hyperfine field of that order, which would split it."], "caution": "Some of these results are doubtful; see the notes after them.", "values": {"sites": {"La1": {"Vzz_1e21_V_per_m2": 4.04, "asymmetry": 0.07, "isotope": "139La", "quadrupole_coupling_size_MHz": 20.1, "highest_NQR_line_MHz": 4.31}, "La2": {"Vzz_1e21_V_per_m2": -7.43, "asymmetry": 0.66, "isotope": "139La", "quadrupole_coupling_size_MHz": 37.0, "highest_NQR_line_MHz": 7.57}, "Rh1": {"Vzz_1e21_V_per_m2": 2.94, "asymmetry": 0.22}, "Rh2": {"Vzz_1e21_V_per_m2": 12.4, "asymmetry": 0.98}, "Ga": {"Vzz_1e21_V_per_m2": 4.27, "asymmetry": 0.6, "Vzz_axis": "along a", "isotope": "69Ga", "quadrupole_coupling_size_MHz": 17.6, "highest_NQR_line_MHz": 9.33}, "Si": {"Vzz_1e21_V_per_m2": -2.21, "asymmetry": 0.16}}}, "structure": {"cell": {"a": 4.172, "b": 4.135, "c": 25.681}, "sites": [["La", "2a", 0, 0, 0], ["La", "4j", 0.5, 0, 0.3543], ["Rh", "4i", 0, 0, 0.2497], ["Rh", "4j", 0.5, 0, 0.1081], ["Ga", "4i", 0, 0, 0.4493], ["Si", "4j", 0.5, 0, 0.2025]], "relaxed_in": "r²SCAN", "starting_structure": "a calculated one, made by putting other elements into a structure from the Materials Project or the Crystallography Open Database and relaxing it with the learned potential PET-OMat"}, "ground_state": {"method": "r²SCAN", "program": "dft", "energy_above_hull_meV_per_atom": 5, "magnetic_order": "ferromagnetic", "kind_of_order_is_decided_in_this_method": false}, "notes_on_the_results": {"notes": ["By Löwdin's projections, Ga's p orbital along the axis of Vzz holds 0.74 electrons, and the two across it 0.77 each on average. These counts move charge from anions to cations, so they compare only between sites with like neighbours, and to about 0.03 electron. In our tests an imbalance of under 0.2 electron followed the gradient poorly.", "At La1, La2, Rh1, Rh2 and Si, a coarser mesh of k-points may change the gradient by up to a quarter, or by 0.04 × 10²¹ V/m² where it is small.", "Where the asymmetry is near 1, Vzz's sign and axis say little.", "The remaining notes are on the crystal's structure and ground state.", "The magnetic order is undecided, since no order with opposed spins was tried. DFT often gives a metal weak moments that the real one lacks, so this one's may not be real."]}, "run_times": {"this_property": ["r²SCAN single point with electric field gradients, 2 runs (11 atoms, spin-polarised): 44 s (400 k-points) and 2.0 min (945 k-points) on 16 vCPUs (AMD EPYC).", "r²SCAN single point (11 atoms, 400 k-points, spin-polarised): 48 s on 16 vCPUs (AMD EPYC).", "Together these used 57 vCPU-minutes."]}}